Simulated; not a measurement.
{"formula": "BaAs2Te2Se6", "space_group": "P-1", "property": "effective masses", "method": {"name": "r²SCAN+rVV10 without spin–orbit coupling or phonons, as the bare bands' conductivity masses, averaged over each edge's carriers at 300 K", "program": "The DFT code and BoltzTraP2 26.3.1", "known_error": "In our tests against HSE06 with spin–orbit coupling, r²SCAN's mean masses were 8% off for the electrons of 12 semiconductors and 13% off for the holes of nine, which were mostly too light."}, "notes": ["A carrier's mass is the harmonic mean over directions.", "The distance to the next band is the least at one k-point, among the states within 0.1 eV of the edge.", "Spin–orbit coupling on its heavy atoms can change the masses markedly.", "Coordinates of k are in the reciprocal axes of the conventional cell.", "The remaining notes are on the crystal's structure and ground state.", "Without spin–orbit coupling, a narrow gap in r²SCAN+rVV10 of a compound of Sb, Te, Hg or Tl can be too wide as well as too narrow."], "structure": {"cell": {"a": 5.601, "b": 7.254, "c": 8.718, "alpha": 86.88, "beta": 70.73, "gamma": 87.36}, "sites": [["Ba", "1a", 0, 0, 0], ["As", "2i", 0.4327, 0.5861, 0.2053], ["Te", "2i", 0.3123, 0.9365, 0.3637], ["Se", "2i", -0.0019, 0.6755, 0.311], ["Se", "2i", 0.3325, 0.7964, 0.6333], ["Se", "2i", 0.4301, 0.264, 0.0625]], "relaxed_in": "r²SCAN+rVV10", "starting_structure": "a calculated one from the Alexandria database"}, "values": {"electron_mass_mₑ": 0.68, "electron_masses_by_direction_mₑ": {"at 8° from [01−1]": 0.31, "at 21° from [011]": 1.1, "at 10° from the normal to the bc plane": 4.1}, "electron_density_of_states_mass_mₑ": 1.0, "effective_density_of_conduction_states_at_300_K_per_cm3": 2.6e+19, "conduction_bottom_at": "zone-boundary point k = (0.5, 0, 0)", "distance_to_the_next_conduction_band_eV": 0.45, "hole_mass_mₑ": 0.58, "hole_masses_by_direction_mₑ": {"at 3° from [011]": 0.26, "at 14° from [11−1]": 0.95, "at 23° from [1−10]": 2.9}, "hole_density_of_states_mass_mₑ": 1.4, "effective_density_of_valence_states_at_300_K_per_cm3": 4e+19, "valence_top_at": "near k = (0.27, 0.14, 0.43)", "distance_to_the_next_valence_band_eV": 0.57}, "ground_state": {"method": "r²SCAN+rVV10", "program": "dft", "energy_above_hull_meV_per_atom": 110, "magnetic_order": "none"}, "run_times": {"this_property": ["r²SCAN+rVV10 single point with band energies, 6 runs (11 atoms, 84 k-points): from 9 s (bands at 1 k-point) to 39 s (bands at 320 k-points) on 16 vCPUs (AMD EPYC), summing to 2.2 min.", "BoltzTraP2, band interpolation and Boltzmann transport (11 atoms, 3 bands, 600 irreducible k-points): 7 s on 4 vCPUs (AMD EPYC).", "Together these used 36 vCPU-minutes."]}}